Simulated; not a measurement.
{"formula": "Ba2OsN4", "space_group": "P2_1/m", "property": "electric field gradients and quadrupole couplings", "method": {"name": "r²SCAN", "program": "dft", "known_error": "These runs use's own PAW data, which differ from the ground state's."}, "notes": ["The gradients are for atoms at rest. Vzz is the tensor's principal value of largest size. A coupling is the size of eQVzz/h, for the isotope's tabulated quadrupole moment Q (Stone, IAEA, INDC(NDS)-0833, 2021). A site's number counts its element's sites in the structure's order.", "Spin–orbit coupling is left out, which can move the gradients at and beside Os. In our tests it moved some heavy elements' by next to nothing, and Bi's in Bi₂Se₃ by over half.", "We haven't compared a gradient at Os with measurement, so the known error doesn't cover it.", "The remaining notes are on the crystal's structure and ground state.", "The gap in r²SCAN is typically 20 to 30% too narrow, by our tests."], "caution": "Some of these results are doubtful; see the notes after them.", "values": {"sites": {"Ba1": {"Vzz_1e21_V_per_m2": -15.5, "asymmetry": 0.39, "isotope": "137Ba", "quadrupole_coupling_size_MHz": 88.6, "highest_NQR_line_MHz": 45.4}, "Ba2": {"Vzz_1e21_V_per_m2": -10.0, "asymmetry": 0.64, "isotope": "137Ba", "quadrupole_coupling_size_MHz": 57.2, "highest_NQR_line_MHz": 30.5}, "Os": {"Vzz_1e21_V_per_m2": 4.22, "asymmetry": 0.87, "Vzz_axis": "along b", "isotope": "189Os", "quadrupole_coupling_size_MHz": 87.7, "highest_NQR_line_MHz": 49.0}, "N1": {"Vzz_1e21_V_per_m2": 0.37, "asymmetry": 0.33, "isotope": "14N", "quadrupole_coupling_size_MHz": 0.182, "highest_NQR_line_MHz": 0.151}, "N2": {"Vzz_1e21_V_per_m2": -0.22, "asymmetry": 0.01, "isotope": "14N", "quadrupole_coupling_size_MHz": 0.108, "highest_NQR_line_MHz": 0.081}, "N3": {"Vzz_1e21_V_per_m2": -0.54, "asymmetry": 0.8, "isotope": "14N", "quadrupole_coupling_size_MHz": 0.265, "highest_NQR_line_MHz": 0.252}}}, "structure": {"cell": {"a": 6.182, "b": 5.975, "c": 7.963, "beta": 108.39}, "sites": [["Ba", "2e", 0.2055, 0.25, 0.0197], ["Ba", "2e", 0.2918, 0.25, 0.557], ["Os", "2e", 0.7755, 0.25, 0.2169], ["N", "2e", 0.5647, 0.25, 0.3274], ["N", "2e", 0.6412, 0.25, 0.9829], ["N", "4f", 0.0458, 0.5107, 0.7222]], "relaxed_in": "r²SCAN", "starting_structure": "a calculated one from the Alexandria database"}, "ground_state": {"method": "r²SCAN", "program": "dft", "energy_above_hull_meV_per_atom": 28, "magnetic_order": "none"}, "notes_on_the_results": {"notes": ["By Löwdin's projections in the DFT code, Os's d orbitals hold 5.92 electrons, and dxy + dx²−y² − (dxz + dyz)/2 − dz² is 0.00, with z along the axis of Vzz. These counts move charge from anions to cations, so they compare only between sites with like neighbours, and to about 0.03 electron. A positive imbalance makes Vzz more positive, but uneven p orbitals, which aren't counted, often outweigh it.", "Where the asymmetry is near 1, Vzz's sign and axis say little.", "The remaining notes are on the crystal's structure and ground state.", "The crystal lies 28 meV per atom above another structure of this formula, one from our own calculations in space group C2/m."]}, "run_times": {"this_property": ["r²SCAN single point with electric field gradients (14 atoms, 150 k-points): 41 s on 4 vCPUs (Intel Xeon).", "r²SCAN single point (14 atoms, 150 k-points): 9 s on 16 vCPUs (Intel Xeon).", "Together these used 5.1 vCPU-minutes."]}}